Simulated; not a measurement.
{"formula": "Ba2CrO4", "space_group": "Pnma", "property": "electronic permittivity and Born charges", "method": {"name": "HSE06 perturbation theory, with the ions held, on the structure from r²SCAN+U (U = 1 eV on Cr), in its magnetic order and averaged over that order's domains", "program": "dft", "known_error": "In our tests of HSE06 on 15 magnetic insulators, beside four in which it gave no value or didn't finish, the electronic permittivity was typically 6% from the measured one, and no crystal's mean error was much over 10%, except in two compounds of Eu, whose values were 20 and 51% too high."}, "notes": ["The indices and the reflectance, at normal incidence, hold well below the gap and above the vibrations, and the polarisability is by Clausius and Mossotti's relation. A single permittivity is a mean over directions, and the single index and the reflectance follow from the mean electronic permittivity. The principal indices are listed lowest first, and the birefringence is their spread.", "Tensors have x along a and y in the plane of a and b, and a Born tensor is that of the atom at its site's listed position, with a row for each direction of the field. An element's sites are numbered in the structure's order.", "The structure's stability wasn't tested in HSE06.", "The remaining notes are on the crystal's structure and ground state.", "In our tests on oxides, the gap in r²SCAN with a U missed measured ones by 0.5 eV on average, and was about as often too wide as too narrow.", "r²SCAN+U can choose the wrong magnetic order, or give one to a crystal that really has none."], "caution": "The crystal's structure or ground state is in some doubt; see the notes after the results.", "structure": {"cell": {"a": 7.637, "b": 5.9, "c": 10.526}, "sites": [["Ba", "4c", 0.0059, 0.25, 0.1961], ["Ba", "4c", 0.3494, 0.25, 0.9262], ["Cr", "4c", 0.2816, 0.25, 0.5783], ["O", "4c", 0.0107, 0.25, 0.9197], ["O", "4c", 0.1888, 0.25, 0.4217], ["O", "8d", 0.1915, 0.0046, 0.648]], "relaxed_in": "r²SCAN+U (U = 1 eV on Cr)", "starting_structure": "a calculated one from the Materials Project"}, "values": {"electronic_permittivity": 3.77, "refractive_index": 1.94, "principal_refractive_indices": [1.896, 1.943, 1.982], "birefringence": 0.085, "reflectance_below_the_gap": 0.102, "electronic_polarisability_Å3_per_formula_unit": 13.6, "electronic_permittivity_tensor": [[3.93, 0, 0], [0, 3.77, 0], [0, 0, 3.6]], "born_charges_e": [{"site": "Ba1", "mean": 2.9, "tensor": [[2.8, 0, -0.03], [0, 2.74, 0], [-0.12, 0, 3.17]]}, {"site": "Ba2", "mean": 2.77, "tensor": [[3.29, 0, -0.08], [0, 2.71, 0], [0.01, 0, 2.3]]}, {"site": "Cr", "mean": 3.44, "tensor": [[3.82, 0, -0.04], [0, 3.66, 0], [0.04, 0, 2.85]]}, {"site": "O1", "mean": -2.26, "tensor": [[-3.87, 0, -0.11], [0, -1.4, 0], [-0.03, 0, -1.5]]}, {"site": "O2", "mean": -2.27, "tensor": [[-2.08, 0, -0.49], [0, -1.82, 0], [-0.43, 0, -2.91]]}, {"site": "O3", "mean": -2.29, "tensor": [[-1.97, -0.43, 0.33], [-0.62, -2.94, 0.62], [0.21, 0.64, -1.95]]}]}, "ground_state": {"method": "r²SCAN+U", "program": "dft", "energy_above_hull_meV_per_atom": 0, "magnetic_order": "ferrimagnetic", "kind_of_order_is_decided_in_this_method": false}, "notes_on_the_results": {"notes": ["The remaining notes are on the crystal's structure and ground state.", "The magnetic order is undecided, since the lowest states are too close to rank with confidence.", "The gap depends on the order: in r²SCAN+U and on the same k-points, another state, with opposed spins and no net moment, has a gap that is 0.08 eV wider."]}, "run_times": {"this_property": ["HSE06 single point (28 atoms, 12 k-points, spin-polarised): 7.1 min on 16 vCPUs (AMD EPYC).", "HSE06 DFPT permittivity and Born charges with their ground state (28 atoms, 12 k-points, spin-polarised): 30 min on 32 vCPUs (AMD EPYC).", "Together these used 18 vCPU-hours."]}}